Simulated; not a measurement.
{"formula": "LiAc3Mn2O9", "space_group": "P-3m1", "property": "magnetic ground state among collinear orders", "method": {"name": "r²SCAN+U (U = 1.7 eV on Mn)", "program": "dft", "known_error": "On oxides and halides with a U in our tests, it told rightly whether a magnet has a net moment or is an antiferromagnet in 158 of 184, missed measured ordered moments by 0.3 μB on average, and gave an order to 10 of 11 that really have none."}, "notes": ["The moments are spins alone, and a site's is that within a sphere whose radius is about 0.4 of its atom's shortest bond.", "The values with spin–orbit coupling rest on a further run, with no atom moved and the spins started along c. All the others leave it out.", "In our tests on oxides, the gap in r²SCAN with a U missed measured ones by 0.5 eV on average, and was about as often too wide as too narrow.", "With spin–orbit coupling a gap in r²SCAN+U is usually too narrow, so it needn't be nearer the real one than the gap without."], "caution": "Some of these results are doubtful; see the notes after them.", "values": {"magnetic_order": "antiferromagnetic", "kind_of_order_is_decided_in_this_method": true, "net_moment_μB_per_formula_unit": 0.0, "site_moments_μB": {"Mn": [2.51, -2.51]}, "with_spin_orbit": {"sizes_of_spin_moments_μB": {"Mn": 2.51}}, "without_it_on_the_same_k_points": {"sizes_of_spin_moments_μB": {"Mn": 2.51}}, "list_of_orders": [{"order": "the ground state's order (spins opposed in all of the Mn–Mn pairs at 3.94 Å, all at 5.49 Å and none at 5.52 Å)", "energy_meV_per_magnetic_atom": -19.6}, {"order": "spins opposed in 2/3 of the Mn–Mn pairs at 3.94 Å, 2/3 at 5.49 Å and 2/3 at 5.52 Å", "energy_meV_per_magnetic_atom": -16.4}, {"order": "spins opposed in all of the Mn–Mn pairs at 3.94 Å, none at 5.49 Å and none at 5.52 Å", "energy_meV_per_magnetic_atom": -15.6}, {"order": "spins opposed in 2/3 of the Mn–Mn pairs at 3.94 Å, 1/3 at 5.49 Å and 2/3 at 5.52 Å", "energy_meV_per_magnetic_atom": -15.2}, {"order": "parallel spins", "energy_meV_per_magnetic_atom": 0}]}, "structure": {"cell": {"a": 5.519, "c": 6.782}, "sites": [["Li", "1a", 0, 0, 0], ["Mn", "2d", "1/3", "2/3", 0.3304], ["Ac", "1b", 0, 0, 0.5], ["Ac", "2d", "1/3", "2/3", 0.8411], ["O", "3f", 0.5, 0, 0.5], ["O", "6i", 0.1745, 0.8255, 0.1771]], "relaxed_in": "r²SCAN+U (U = 1.7 eV on Mn)", "starting_structure": "a calculated one from the Alexandria database"}, "ground_state": {"method": "r²SCAN+U", "program": "dft", "energy_above_hull_meV_per_atom": 0}, "notes_on_the_results": {"notes": ["By their coarse meshes of k-points, the list's energies can be several meV off.", "Spins are opposed in all of the Mn–Mn pairs at 3.93 Å and in all at 5.50 Å. The spins form alternating (001) layers, 2.3 to 4.5 Å apart. The pairs that O bridges at over 140° are Mn–O–Mn at 3.93 Å (180°), all opposed.", "This is the lowest state found from nine collinear starts. The list's distances and energies, per Mn, are from rougher runs with fewer k-points, on the structure relaxed from parallel spins. With the two compared states relaxed and with the full k-points, this state lies 19.8 meV per Mn below parallel spins. The list leaves out further states, from −11.2 up."]}}